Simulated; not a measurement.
{"formula": "CoSb(PO4)2", "space_group": "P-1", "property": "altermagnetism and spin splitting", "method": {"name": "r²SCAN+U (U = 2.3 eV on Co)", "program": "dft", "known_error": "Its classing of a given order agreed with a second analysis for all 137 antiferromagnets in our tests, so it is as sure as the calculated order and structure."}, "notes": ["These values belong to the calculated collinear order, which may well not be the real one, and another order would have others.", "The values leave out spin–orbit coupling.", "The remaining notes are on the crystal's structure and ground state.", "In our tests on oxides, the gap in r²SCAN with a U missed measured ones by 0.5 eV on average, and was about as often too wide as too narrow.", "r²SCAN+U can choose the wrong magnetic order, or give one to a crystal that really has none."], "caution": "The crystal's structure or ground state is in some doubt; see the notes after the results.", "structure": {"cell": {"a": 4.894, "b": 11.72, "c": 11.515, "alpha": 65.03, "beta": 84.29, "gamma": 84.12}, "sites": [["Co", "2i", 0.0901, 0.4814, 0.3097], ["Co", "2i", 0.1925, 0.0212, 0.7535], ["Sb", "2i", 0.2808, 0.7989, 0.5195], ["Sb", "2i", 0.4359, 0.2742, 0.0186], ["P", "2i", 0.1001, 0.8298, 0.0679], ["P", "2i", 0.1785, 0.3152, 0.5875], ["P", "2i", 0.2668, 0.1047, 0.3195], ["P", "2i", 0.3612, 0.5672, 0.8391], ["O", "2i", 0.0877, 0.9123, 0.1367], ["O", "2i", 0.1451, 0.3845, 0.6729], ["O", "2i", 0.1181, 0.7068, 0.4376], ["O", "2i", 0.1394, 0.9808, 0.3423], ["O", "2i", 0.1923, 0.1951, 0.9508], ["O", "2i", 0.1979, 0.6196, 0.7191], ["O", "2i", 0.2823, 0.8816, 0.9333], ["O", "2i", 0.1339, 0.1607, 0.4109], ["O", "2i", 0.2074, 0.2013, 0.1777], ["O", "2i", 0.2883, 0.7038, 0.1287], ["O", "2i", 0.2357, 0.4372, 0.93], ["O", "2i", 0.3433, 0.1868, 0.6504], ["O", "2i", 0.3265, 0.3863, 0.4559], ["O", "2i", 0.3054, 0.6569, 0.9093], ["O", "2i", 0.3342, 0.4502, 0.1816], ["O", "2i", 0.4243, 0.9205, 0.6691]], "relaxed_in": "r²SCAN+U (U = 2.3 eV on Co)", "starting_structure": "a calculated one from the Materials Project"}, "values": {"is_altermagnet": false, "largest_spin_moment_within_a_sphere_μB": 2.57}, "ground_state": {"method": "r²SCAN+U", "program": "dft", "energy_above_hull_meV_per_atom": 55, "magnetic_order": "antiferromagnetic"}, "notes_on_the_results": {"notes": ["In the calculated order, spins are opposed in all of the Co1–Co1 pairs at 4.58 Å and in none at 4.89 Å. An element's sites are numbered as they come in the structure. The real crystal's pattern can be another.", "It isn't an altermagnet, since an inversion takes one spin's atoms to the other's, which makes the two spins' bands the same at every k-point. None of the orders that were searched is one.", "The remaining notes are on the crystal's structure and ground state.", "The crystal's relaxation moved far from the starting structure."]}}